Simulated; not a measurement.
{"formula": "CaAg2", "space_group": "Cmcm", "property": "plasma frequency and Fermi velocity", "method": {"name": "r²SCAN", "program": "The DFT code and BoltzTraP2 26.3.1", "known_error": "In our tests on 28 metals, its plasma frequencies missed the measured ones by 13% in the median and were mostly too high, most of all in the magnets Fe and FeSn, at 1.7 and 2.6 times the measured."}, "notes": ["BoltzTraP2 interpolated the bands from 662 irreducible k-points. The sums over the Fermi surface are at 300 K, without spin–orbit coupling. The plasma frequency is Drude's, unscreened. All electrons are taken to have one mean free path λ, which isn't calculated. Correlations that make electrons heavier are left out."], "caution": "The crystal's structure or ground state is in some doubt; see the notes after the results.", "structure": {"cell": {"a": 4.544, "b": 10.265, "c": 5.861}, "sites": [["Ca", "4c", 0, 0.2949, 0.25], ["Ag", "4a", 0, 0, 0], ["Ag", "4c", 0, 0.588, 0.25]], "relaxed_in": "r²SCAN", "starting_structure": "a calculated one from the Alexandria database"}, "values": {"plasma_frequency_eV": 5.29, "rms_fermi_velocity_1e5_m_per_s": 7.57, "resistivity_times_mean_free_path_1e-16_ohm_m2": 14.4, "lowest_plasma_frequency_eV": 4.64, "highest_plasma_frequency_eV": 5.91, "resistivity_times_mean_free_path_along_best_axis_1e-16_ohm_m2": 12.3, "resistivity_times_mean_free_path_along_worst_axis_1e-16_ohm_m2": 17.9}, "ground_state": {"method": "r²SCAN", "program": "dft", "energy_above_hull_meV_per_atom": 27, "magnetic_order": "none"}, "notes_on_the_results": {"notes": ["The plasma frequency is 5.91 eV along a, 5.23 along c and 4.64 along b, with a root mean square of 5.29. On their own k-mesh, these sums have 0.42 states per eV and atom at the Fermi level.", "The resistivity times λ is 12.3 × 10⁻¹⁶ Ω m² along a, 14.0 along c and 17.9 along b, with a harmonic mean of 14.4.", "The remaining notes are on the crystal's structure and ground state.", "The crystal lies 27 meV per atom above another structure of this formula, one from the Materials Project in space group Imma."]}, "run_times": {"this_property": ["r²SCAN single point with band energies (6 atoms, 320 k-points, bands at 100 k-points): 17 s on 4 vCPUs (AMD EPYC).", "r²SCAN single point with band energies, 4 runs (6 atoms, 320 k-points): from 8 s (bands at 280 k-points) to 13 s (bands at 320 k-points) on 16 vCPUs (AMD EPYC), summing to 42 s.", "BoltzTraP2, band interpolation and Boltzmann transport, 3 runs (6 atoms, 4 bands): from 8 s (280 irreducible k-points) to 10 s (662 irreducible k-points) on 4 vCPUs (AMD EPYC), summing to 27 s.", "Together these used 14 vCPU-minutes."]}}